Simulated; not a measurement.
{"series": "AlH3Cl* + TiCl3* → TiHCl3* + AlH2Cl*, on the clean faces of conductors", "what_changes": "the face", "about": "These values are gathered from the members' own records, and the series may have further members that aren't given here. A pair of members is compared in the methods that have both. The methods disagree on it if two put it in opposite orders, each by more than any stated margin, and it's otherwise too close to tell if one is within that margin. Signs are counted likewise. A percentage is null where the mean size is within the margin. Agreement between methods doesn't show that they're right.", "quantities": [{"quantity": "the reaction's energy, in eV", "methods_and_checks": ["Plane-wave PAW DFT. rev-vdW-DF2 made the structures and vibrations, from starts that learned potentials proposed, and r²SCAN+rVV10, optB88-vdW and RPBE are single points on those structures. optB88-vdW is close kin to rev-vdW-DF2, so their agreement shows little, and RPBE has no dispersion, so it binds large fragments too weakly. A star marks what is adsorbed. Each fragment is alone in its cell on a clean face, where a film that grows is crowded and rough. Energies are electronic, with no zero-point energy unless they say so. Against 9 binding energies of H, O and small molecules on Ru, Rh and Ir, derived from measurements, the mean absolute error was 0.33 eV (29% of the mean size) in rev-vdW-DF2, 0.49 (43%) in r²SCAN+rVV10, 0.33 (29%) in optB88-vdW and 0.29 (25%) in RPBE. In rev-vdW-DF2, all of them were too strong. RPBE's error is mostly that of NH₃ and two alkanes, which it binds too weakly or not at all. In rev-vdW-DF2, 7 differences between them of over 0.2 eV (0.61 on average) were 25% off, and 100% had the right sign. So rev-vdW-DF2 missed our pass mark (0.2 eV and 25%, with differences under 50% off and 85% right in sign). Trends between faces are barely tested. No measured case had a halogen, a precursor or a large ligand, or was on Mo or a compound. In all 26 whole reactions that were checked against tabulated enthalpies (of metal halides, carbonyls and RuO₄), all four methods put the way from the gaseous precursor to the film too far uphill, by a mean 1.6 to 1.9 eV a molecule (47% to 57% of the mean size). Their spread doesn't show this error, and how it's shared among the steps is unknown."], "members": [{"member": "Al₃Ti(110)", "note": "TiCl3* has a moment in r²SCAN+rVV10 that differs from rev-vdW-DF2's by over 2 μB, so that energy may include the slab's own magnetism.", "rev-vdW-DF2": -0.49, "r²SCAN+rVV10": -0.4, "optB88-vdW": -0.52, "RPBE": -0.51}, {"member": "γ-TiAl(110)", "note": "AlH3Cl* is 0.11 eV higher in rev-vdW-DF2 in the lowest pose found with no bond past the usual limit. TiCl3* has a moment, but r²SCAN+rVV10 would make the whole slab a magnet. So that method ran without spin, and its energy includes rev-vdW-DF2's change with spin, of -0.01 eV. TiCl3* has a moment in RPBE that differs from rev-vdW-DF2's by over 2 μB, so that energy may include the slab's own magnetism. AlH2Cl* is 0.14 eV higher in rev-vdW-DF2 in the lowest pose found with no bond past the usual limit.", "rev-vdW-DF2": -0.28, "r²SCAN+rVV10": -0.32, "optB88-vdW": -0.27, "RPBE": -0.19}], "agreement": {"margin": 0.05, "all methods but RPBE": {"on_each_member's_sign": {"agree": 2, "disagree": 0}, "on_each_pair's_order": {"agree": 1, "disagree": 0}}, "all methods": {"on_each_member's_sign": {"agree": 2, "disagree": 0}, "on_each_pair's_order": {"agree": 1, "disagree": 0}}, "r²SCAN+rVV10 against rev-vdW-DF2": {"on_each_member's_sign": {"agree": 2, "disagree": 0}, "on_each_pair's_order": {"agree": 1, "disagree": 0}, "mean_difference": 0.025, "mean_absolute_difference_as_percent_of_the_mean_size": 16.9, "mean_absolute_difference_in_changes_between_members_as_percent_of_their_mean_size": 61.9}, "optB88-vdW against rev-vdW-DF2": {"on_each_member's_sign": {"agree": 2, "disagree": 0}, "on_each_pair's_order": {"agree": 1, "disagree": 0}, "mean_difference": -0.01, "mean_absolute_difference_as_percent_of_the_mean_size": 5.2, "mean_absolute_difference_in_changes_between_members_as_percent_of_their_mean_size": 19.0}, "RPBE against rev-vdW-DF2": {"on_each_member's_sign": {"agree": 2, "disagree": 0}, "on_each_pair's_order": {"agree": 1, "disagree": 0}, "mean_difference": 0.035, "mean_absolute_difference_as_percent_of_the_mean_size": 14.3, "mean_absolute_difference_in_changes_between_members_as_percent_of_their_mean_size": 52.4}}}, {"quantity": "the barrier, as the rise from the reactants to the highest of them, the top and the products, in eV", "methods_and_checks": ["Plane-wave PAW DFT. rev-vdW-DF2 made the structures and vibrations, from starts that learned potentials proposed, and r²SCAN+rVV10, optB88-vdW and RPBE are single points on those structures. optB88-vdW is close kin to rev-vdW-DF2, so their agreement shows little, and RPBE has no dispersion, so it binds large fragments too weakly. A star marks what is adsorbed. Each fragment is alone in its cell on a clean face, where a film that grows is crowded and rough. Energies are electronic, with no zero-point energy unless they say so. Against 15 barriers of small molecules on Ru, Rh, Ir and NiAl, derived from measurements (three are those of functionals that match molecular beams, one of them RPBE), the mean absolute error was 0.41 eV (46% of the mean size) in rev-vdW-DF2, 0.50 (55%) in r²SCAN+rVV10, 0.35 (39%) in optB88-vdW and 0.16 (18%) in RPBE. On average rev-vdW-DF2 put the 7 from the gas 0.56 eV (77%) too low, the 5 splittings on the surface 0.29 eV (31%) too low and the 3 recombinations 0.28 eV (22%) too high. In rev-vdW-DF2, 29 differences between them of over 0.2 eV (0.87 on average) were 58% off, and 86% had the right sign. So rev-vdW-DF2 missed our pass mark (0.2 eV and 25%, with differences under 50% off and 85% right in sign). RPBE met it. Trends between faces are barely tested. No measured case had a halogen, a precursor or a large ligand, or was on Mo or a silicide. In all 26 whole reactions that were checked against tabulated enthalpies (of metal halides, carbonyls and RuO₄), all four methods put the way from the gaseous precursor to the film too far uphill, by a mean 1.6 to 1.9 eV a molecule (47% to 57% of the mean size). Their spread doesn't show this error, and how it's shared among the steps is unknown."], "members": [{"member": "Al₃Ti(110)", "note": "TiCl3* has a moment in r²SCAN+rVV10 that differs from rev-vdW-DF2's by over 2 μB, so that energy may include the slab's own magnetism. ", "rev-vdW-DF2": 0.53, "r²SCAN+rVV10": 0.75, "optB88-vdW": 0.52, "RPBE": 0.71}, {"member": "γ-TiAl(110)", "note": "AlH3Cl* is 0.11 eV higher in rev-vdW-DF2 in the lowest pose found with no bond past the usual limit. TiCl3* has a moment, but r²SCAN+rVV10 would make the whole slab a magnet. So that method ran without spin, and its energy includes rev-vdW-DF2's change with spin, of -0.01 eV. TiCl3* has a moment in RPBE that differs from rev-vdW-DF2's by over 2 μB, so that energy may include the slab's own magnetism. AlH2Cl* is 0.14 eV higher in rev-vdW-DF2 in the lowest pose found with no bond past the usual limit.", "rev-vdW-DF2": 0.11, "r²SCAN+rVV10": 0.08, "optB88-vdW": 0.12, "RPBE": 0.23}], "agreement": {"margin": 0.05, "all methods but RPBE": {"on_each_member's_sign": {"agree": 2, "disagree": 0}, "on_each_pair's_order": {"agree": 1, "disagree": 0}}, "all methods": {"on_each_member's_sign": {"agree": 2, "disagree": 0}, "on_each_pair's_order": {"agree": 1, "disagree": 0}}, "r²SCAN+rVV10 against rev-vdW-DF2": {"on_each_member's_sign": {"agree": 2, "disagree": 0}, "on_each_pair's_order": {"agree": 1, "disagree": 0}, "mean_difference": 0.095, "mean_absolute_difference_as_percent_of_the_mean_size": 39.1, "mean_absolute_difference_in_changes_between_members_as_percent_of_their_mean_size": 59.5}, "optB88-vdW against rev-vdW-DF2": {"on_each_member's_sign": {"agree": 2, "disagree": 0}, "on_each_pair's_order": {"agree": 1, "disagree": 0}, "mean_difference": 0.0, "mean_absolute_difference_as_percent_of_the_mean_size": 3.1, "mean_absolute_difference_in_changes_between_members_as_percent_of_their_mean_size": 4.8}, "RPBE against rev-vdW-DF2": {"on_each_member's_sign": {"agree": 2, "disagree": 0}, "on_each_pair's_order": {"agree": 1, "disagree": 0}, "mean_difference": 0.15, "mean_absolute_difference_as_percent_of_the_mean_size": 46.9, "mean_absolute_difference_in_changes_between_members_as_percent_of_their_mean_size": 14.3}}}]}